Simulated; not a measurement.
{"formula": "Sc4Ti3O12", "space_group": "P1", "property": "Raman spectrum", "method": {"name": "harmonic modes at Γ, from force constants, Born charges and Raman tensors by perturbation theory in r²SCAN, with Placzek's formula for a powder's areas at 532 nm and 300 K, off resonance", "program": "The DFT code, with our own scripts for the modes, their symmetries and their areas", "known_error": "In our tests on 40 insulators, half of 110 measured Raman lines were met within 1.4%, and nine in ten within 7%; the line of largest area was the one that is measured strongest in 8 of 10 crystals (whose spectra we took from memory), and no efficiency was set against a measured one."}, "notes": ["Strongest means of largest area. Widths aren't calculated, and a narrow line may stand taller.", "Only a few kinds of bond are examined in naming a mode's motion, so it may also stretch others.", "Stability away from Γ wasn't calculated.", "The remaining notes are on the crystal's structure and ground state.", "In a wide-gap oxide of Ti, V, Nb, Ta, Mo or W, the gap in r²SCAN is typically 0 to 15% below the measured edge of absorption, by our tests."], "values": {"lines_allowed_by_symmetry": 54, "strongest_line_cm-1": 108, "strongest_line_percent_of_area": 21, "strongest_line_efficiency_1e-9_per_cm_per_sr": 470, "total_efficiency_1e-9_per_cm_per_sr": 2200, "lines": [{"frequency_cm-1": 108, "symmetry": "A", "area_percent_of_strongest": 100, "kinetic_energy_and_motion": "Ti 51%, O 33%, Sc 17%"}, {"frequency_cm-1": 147, "symmetry": "A", "area_percent_of_strongest": 11, "kinetic_energy_and_motion": "O 57%, Sc 28%, Ti 15%"}, {"frequency_cm-1": 158, "symmetry": "A", "area_percent_of_strongest": 7, "kinetic_energy_and_motion": "Sc 53%, Ti 26%, O 22%"}, {"frequency_cm-1": 161, "symmetry": "A", "area_percent_of_strongest": 7, "kinetic_energy_and_motion": "Sc 40%, O 31%, Ti 29%"}, {"frequency_cm-1": 172, "symmetry": "A", "area_percent_of_strongest": 7, "kinetic_energy_and_motion": "Sc 59%, O 27%"}, {"frequency_cm-1": 185, "symmetry": "A", "area_percent_of_strongest": 11, "kinetic_energy_and_motion": "Sc 57%, O 26%, Ti 17%"}, {"frequency_cm-1": 198, "symmetry": "A", "area_percent_of_strongest": 7, "kinetic_energy_and_motion": "Ti 45%, Sc 35%, O 20%"}, {"frequency_cm-1": 211, "symmetry": "A", "area_percent_of_strongest": 4, "kinetic_energy_and_motion": "O 40%, Sc 39%, Ti 20%"}, {"frequency_cm-1": 221, "symmetry": "A", "area_percent_of_strongest": 5, "kinetic_energy_and_motion": "Sc 51%, O 33%, Ti 15%"}, {"frequency_cm-1": 233, "symmetry": "A", "area_percent_of_strongest": 10, "kinetic_energy_and_motion": "O 40%, Ti 36%, Sc 24%"}, {"frequency_cm-1": 240, "symmetry": "A", "area_percent_of_strongest": 5, "kinetic_energy_and_motion": "O 45%, Ti 33%, Sc 23%"}, {"frequency_cm-1": 250, "symmetry": "A", "area_percent_of_strongest": 3, "kinetic_energy_and_motion": "Sc 42%, O 37%, Ti 21%"}, {"frequency_cm-1": 254, "symmetry": "A", "area_percent_of_strongest": 6, "kinetic_energy_and_motion": "O 36%, Sc 35%, Ti 29%"}, {"frequency_cm-1": 264, "symmetry": "A", "area_percent_of_strongest": 6, "kinetic_energy_and_motion": "O 45%, Sc 43%"}, {"frequency_cm-1": 268, "symmetry": "A", "area_percent_of_strongest": 6, "kinetic_energy_and_motion": "O 49%, Sc 31%, Ti 20%"}, {"frequency_cm-1": 287, "symmetry": "A", "area_percent_of_strongest": 4, "kinetic_energy_and_motion": "Ti 38%, O 35%, Sc 27%"}, {"frequency_cm-1": 297, "symmetry": "A", "area_percent_of_strongest": 7, "kinetic_energy_and_motion": "Sc 43%, O 34%, Ti 23%"}, {"frequency_cm-1": 304, "symmetry": "A", "area_percent_of_strongest": 6, "kinetic_energy_and_motion": "O 57%, Sc 30%"}, {"frequency_cm-1": 315, "symmetry": "A", "area_percent_of_strongest": 6, "kinetic_energy_and_motion": "O 62%, Sc 26%"}, {"frequency_cm-1": 321, "symmetry": "A", "area_percent_of_strongest": 6, "kinetic_energy_and_motion": "O 73%, Sc 19%"}, {"frequency_cm-1": 329, "symmetry": "A", "area_percent_of_strongest": 6, "kinetic_energy_and_motion": "O 74%, Sc 19%"}, {"frequency_cm-1": 335, "symmetry": "A", "area_percent_of_strongest": 8, "kinetic_energy_and_motion": "O 75%, Sc 15%"}, {"frequency_cm-1": 351, "symmetry": "A", "area_percent_of_strongest": 4, "kinetic_energy_and_motion": "O 77%"}, {"frequency_cm-1": 355, "symmetry": "A", "area_percent_of_strongest": 6, "kinetic_energy_and_motion": "O 75%, Sc 17%"}, {"frequency_cm-1": 367, "symmetry": "A", "area_percent_of_strongest": 9, "kinetic_energy_and_motion": "O 69%, Sc 19%"}, {"frequency_cm-1": 371, "symmetry": "A", "area_percent_of_strongest": 9, "kinetic_energy_and_motion": "O 67%, Sc 25%"}, {"frequency_cm-1": 381, "symmetry": "A", "area_percent_of_strongest": 5, "kinetic_energy_and_motion": "O 52%, Sc 34%"}, {"frequency_cm-1": 388, "symmetry": "A", "area_percent_of_strongest": 15, "kinetic_energy_and_motion": "O 56%, Sc 33%"}, {"frequency_cm-1": 403, "symmetry": "A", "area_percent_of_strongest": 7, "kinetic_energy_and_motion": "O 68%, Sc 26%"}, {"frequency_cm-1": 404, "symmetry": "A", "area_percent_of_strongest": 11, "kinetic_energy_and_motion": "O 70%, Sc 17%"}, {"frequency_cm-1": 409, "symmetry": "A", "area_percent_of_strongest": 6, "kinetic_energy_and_motion": "O 50%, Sc 32%, Ti 17%"}, {"frequency_cm-1": 422, "symmetry": "A", "area_percent_of_strongest": 9, "kinetic_energy_and_motion": "O 64%, Ti 21%"}, {"frequency_cm-1": 433, "symmetry": "A", "area_percent_of_strongest": 12, "kinetic_energy_and_motion": "O 49%, Ti 36%"}, {"frequency_cm-1": 437, "symmetry": "A", "area_percent_of_strongest": 6, "kinetic_energy_and_motion": "O 54%, Ti 31%"}, {"frequency_cm-1": 445, "symmetry": "A", "area_percent_of_strongest": 8, "kinetic_energy_and_motion": "O 78%"}, {"frequency_cm-1": 447, "symmetry": "A", "area_percent_of_strongest": 6, "kinetic_energy_and_motion": "O 69%, Sc 16%"}, {"frequency_cm-1": 462, "symmetry": "A", "area_percent_of_strongest": 6, "kinetic_energy_and_motion": "O 71%, Ti 20%"}, {"frequency_cm-1": 465, "symmetry": "A", "area_percent_of_strongest": 10, "kinetic_energy_and_motion": "O 81%"}, {"frequency_cm-1": 469, "symmetry": "A", "area_percent_of_strongest": 3, "kinetic_energy_and_motion": "O 84%"}, {"frequency_cm-1": 498, "symmetry": "A", "area_percent_of_strongest": 23, "kinetic_energy_and_motion": "O 87%"}, {"frequency_cm-1": 518, "symmetry": "A", "area_percent_of_strongest": 14, "kinetic_energy_and_motion": "O 88%"}, {"frequency_cm-1": 534, "symmetry": "A", "area_percent_of_strongest": 12, "kinetic_energy_and_motion": "O 88%; stretches Ti–O"}, {"frequency_cm-1": 541, "symmetry": "A", "area_percent_of_strongest": 4, "kinetic_energy_and_motion": "O 88%; stretches Ti–O"}, {"frequency_cm-1": 550, "symmetry": "A", "area_percent_of_strongest": 7, "kinetic_energy_and_motion": "O 99%; stretches Ti–O"}, {"frequency_cm-1": 552, "symmetry": "A", "area_percent_of_strongest": 4, "kinetic_energy_and_motion": "O 96%"}, {"frequency_cm-1": 562, "symmetry": "A", "area_percent_of_strongest": 2, "kinetic_energy_and_motion": "O 96%"}, {"frequency_cm-1": 575, "symmetry": "A", "area_percent_of_strongest": 2, "kinetic_energy_and_motion": "O 97%"}, {"frequency_cm-1": 590, "symmetry": "A", "area_percent_of_strongest": 2, "kinetic_energy_and_motion": "O 96%; stretches Ti–O"}, {"frequency_cm-1": 622, "symmetry": "A", "area_percent_of_strongest": 2, "kinetic_energy_and_motion": "O 94%"}, {"frequency_cm-1": 648, "symmetry": "A", "area_percent_of_strongest": 4, "kinetic_energy_and_motion": "O 94%"}, {"frequency_cm-1": 670, "symmetry": "A", "area_percent_of_strongest": 3, "kinetic_energy_and_motion": "O 94%; stretches Ti–O"}, {"frequency_cm-1": 699, "symmetry": "A", "area_percent_of_strongest": 15, "kinetic_energy_and_motion": "O 95%; stretches Ti–O"}, {"frequency_cm-1": 721, "symmetry": "A", "area_percent_of_strongest": 5, "kinetic_energy_and_motion": "O 94%; stretches Ti–O"}, {"frequency_cm-1": 774, "symmetry": "A", "area_percent_of_strongest": 5, "kinetic_energy_and_motion": "O 98%; stretches Ti–O"}], "optical_modes_by_where_symmetry_allows_them": {"Raman and infrared": "54A"}, "mean_electronic_permittivity": 5.36}, "structure": {"cell": {"a": 5.9, "b": 5.964, "c": 6.047, "alpha": 99.46, "beta": 99.46, "gamma": 99.23}, "sites": [["Sc", "1a", 0, 0, 0], ["Sc", "1a", 0.0885, 0.5581, 0.2518], ["Sc", "1a", 0.5379, 0.2988, 0.193], ["Sc", "1a", 0.6964, 0.826, 0.4801], ["Ti", "1a", 0.237, 0.0824, 0.5354], ["Ti", "1a", 0.3799, 0.6953, 0.8724], ["Ti", "1a", 0.7577, 0.3969, 0.7302], ["O", "1a", 0.0671, 0.5955, 0.8984], ["O", "1a", 0.2057, 0.261, 0.2992], ["O", "1a", 0.3012, 0.7737, 0.5581], ["O", "1a", 0.3524, 0.9964, 0.9846], ["O", "1a", 0.4299, 0.3697, 0.7609], ["O", "1a", 0.4641, 0.6295, 0.1807], ["O", "1a", 0.5731, 0.126, 0.4758], ["O", "1a", 0.7016, 0.7491, 0.8108], ["O", "1a", 0.8083, 0.2817, 0.022], ["O", "1a", 0.8169, 0.5037, 0.4577], ["O", "1a", 0.9669, 0.8691, 0.286], ["O", "1a", 0.987, 0.1101, 0.6848]], "relaxed_in": "r²SCAN", "starting_structure": "a calculated one from the Alexandria database"}, "ground_state": {"method": "r²SCAN", "program": "dft", "energy_above_hull_meV_per_atom": 16, "magnetic_order": "none"}, "notes_on_the_results": {"notes": ["In the vibration at 108 cm⁻¹, with the largest move of an atom taken as 0.1 Å, the first-order changes of length include −0.02 to +0.12 Å for Ti–O (1.86 to 2.17 Å long, and changing most at 2.17) and −0.06 to +0.04 Å for Sc–O (2.04 to 2.44 Å long, and changing most at 2.17).", "For the three strongest lines, the sites with at least 15% of the kinetic energy are: Ti3 (44%) in the A line at 108 cm⁻¹; O6 (18%) and O3 (16%) in the A line at 498 cm⁻¹; Sc3 (20%) in the A line at 388 cm⁻¹. An element's sites are numbered in the structure's order.", "Polar modes are given at their transverse frequencies, with only the Raman area that is scattered within about 15 cm⁻¹ of those. Their longitudinal and oblique waves scatter at other frequencies, up to 805 cm⁻¹, and are left out of the lines, the total and the shares."]}, "run_times": {"this_property": ["r²SCAN DFPT Γ-point phonons, permittivity and Born charges with their ground state (19 atoms, 48 k-points, further k-points of its own for the field's response): 49 s on 16 vCPUs (AMD EPYC).", "r²SCAN DFPT Raman tensors and χ⁽²⁾ with their ground state (19 atoms, 3×3×3 k-mesh, further k-points of its own for the field's response): 92 s on 16 vCPUs (AMD EPYC).", "Together these used 38 vCPU-minutes."]}}